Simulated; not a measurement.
{"material": "amorphous SiO₂/largely crystalline HfO₂ with an oxide layer of 75% Be and 25% Ca", "family": "dipole layers between amorphous silica and largely crystalline hafnia", "design": {"dopant": "Be", "codopant": "Ca", "share": 25}, "added_cations_1e14_per_cm2": {"Be": 5.44, "Ca": 1.81}, "method": "Learned potentials made this structure. NEP89 quenched the two films, and PET-MAD relaxed them, and then, with every mass set to 25 u, melted the middle of the stack at 5000 K, held it at 3200 K for 4.5 ps, cooled it to 1400 K in 9 ps and then to 100 K, and relaxed it. r²SCAN in our DFT code at 500 eV (PAW, Γ point, dipole correction) then relaxed it for up to 12 steps, towards 0.12 eV/Å. Atoms tagged 0 stayed where the potentials put them, and those tagged 2 moved as one body. The undoped stacks' and crystalline oxides' values were calculated beforehand in our DFT code, with the same PAW files. A threshold shift is the vacuum step of a blank, which is the same stack with a layer of HfO₂, less this stack's.", "check_against_measurements": {"summary": "This method missed its check against measured shifts twice. At first, against the stack with no layer, only three of La, Al, Y, Mg and Sc had the right sign, where four were asked. The blank was brought in after that, and Ti, Ta, Sr and three lanthanides were tried, the last with Y standing in for them in the melt. Differences between layers were then 0.32 V off (root mean square), where 0.25 was allowed and predicting no change gives 0.44. Against the blank, ten of the 11 shifts were too negative, and two of the three measured as positive weren't reproduced. The most negative shift was about twice the largest reported for it, and for the four new elements with negative measured shifts, differences were no better than predicting none. So the check supports a large change's direction, and not its size. Most measured doses are unknown, and two values are inferred from abstracts. The other elements, and the gap, thickness and energy, are unchecked.", "properties": {"threshold shift": {"bar": "missed, with differences between layers 0.32 V off, where 0.25 was allowed and predicting no change gives 0.44, and two of three measured positive shifts not reproduced", "least_change_taken_as_resolved": "0.75 V"}}}, "limits": "There is no silicon channel, gate metal or fixed charge, and the layer was put at the interface by hand. The potentials have no explicit long-range electrostatics. PET-MAD's energies favour large dipoles more than r²SCAN's do, so it probably exaggerates differences between layers. The slab's free faces can set its gap. The melt's height is fixed by an assumed volume for each oxide, which the added thickness mostly repeats.", "zero_of_the_shifts": "The blank only adds HfO₂ to HfO₂, which should shift nothing, yet its vacuum step lies 0.26 ± 0.05 V from that of the stack with no layer, for an unknown cause. So the zero of these shifts is unsure by about that much, and those from the blank were mostly more negative than the measured ones. This layer's mean shift is negative from the blank and positive from the stack with no layer, so the calculation doesn't show which way it moves a threshold.", "cells": 128, "threshold_shift_V": {"mean": -0.222, "standard_error": 0.069}, "added_thickness_angstrom": {"mean": 1.351, "standard_error": 0.02}, "slab_gap_r2SCAN_plus_HSE06_opening_eV": {"mean": 5.017, "standard_error": 0.044}, "energy_per_cation_from_crystalline_oxide_eV": {"mean": 0.127, "standard_error": 0.032}, "single_cells_shifts_V": [0.59, 1.41, -0.11, -1.26, 0.43, 1.75, -0.2, 0.0, -1.76, -0.83, 0.33, -0.21, -2.91, -1.76, -0.37, -1.61, -2.35, -0.28, 0.19, 0.17, -0.84, -0.71, 0.34, 0.75, -0.12, 0.54, -0.17, 0.02, 0.49, -0.7, -0.31, -0.99, -1.24, 0.39, 0.22, 0.49, -0.26, 1.2, -0.04, -0.73, 0.85, 0.22, 0.45, -0.42, 0.18, 0.31, 0.48, 0.71, 0.24, -0.42, 0.04, -0.77, -0.95, -2.01, -0.71, 0.55, -1.17, -1.02, -0.37, -0.04, 0.2, -0.36, -0.29, -0.61, -0.73, -0.38, 1.37, -0.11, -0.84, 0.59, -0.08, 0.93, -0.2, 0.6, -0.49, -0.11, -0.5, -1.59, -0.92, 0.1, -0.42, 0.58, -0.37, -1.18, 0.76, 0.39, -0.32, 0.33, -0.82, 1.13, -0.37, -0.29, 0.17, 0.9, -1.61, 0.4, -0.11, -0.1, -0.46, -1.88, 0.02, -0.07, 0.54, 0.03, 0.28, -0.51, -0.53, -0.09, 0.1, -0.53, -0.85, 0.14, -0.35, -1.21, -0.12, -0.14, -0.22, -0.29, -0.93, 0.62, -0.03, -0.98, 0.36, -1.68, -1.23, -0.49, 0.15, 0.54], "report": "Means over 128 cells, each ± its standard error. Learned potentials melted, quenched and relaxed them, and r²SCAN relaxed their middles further.\nThreshold shift from the blank: −0.22 ± 0.07 V. Single cells scatter by 0.78 V, with quartiles of −0.70, −0.13 and +0.31 V.\nThat is a dipole of −0.08 ± 0.03 D for each added cation, counted positive where the hafnia's side is positive.\nFrom the stack with no layer, the shift would be +0.04 ± 0.07 V. The check against measurements didn't settle which zero is better. The two zeros give opposite signs here.\nFormal ionic charges on the same atoms, with no electronic screening, would give −0.22 ± 0.27 V from the blank.\nIn 4 of the cells, HSE06 at fixed atoms moves the shift by −0.01 ± 0.03 V. That isn't included.\nNo measured shift was compared for Be.\nNo measured shift was compared for Ca.\nBe: effective coordination number 3.2, with Be–O bonds of 1.58 Å. Of its oxygens, 48% also bind Si and 59% Hf. Its depths have a standard deviation of 2.1 Å.\nCa: effective coordination number 4.9, with Ca–O bonds of 2.36 Å. Of its oxygens, 58% also bind Si and 56% Hf. Its depths have a standard deviation of 1.7 Å.\nAgainst the stack with no layer, Si–O–Si bridges change by −2.8 ± 0.2 a cell, and oxygens on just one Si by +5.7 ± 0.4. Against the blank, whose HfO₂ itself opens about two bridges, they change by −0.7 ± 0.2 and +1.6 ± 0.4.\nThickness added to the stack with no layer: +1.35 ± 0.02 Å. The melt was held 1.30 Å taller, by an assumed 17.9 Å³ for each added cation with its oxygen, so this thickness mostly repeats an input.\nGap of the whole slab: 5.02 ± 0.04 eV, against 5.09 in the blank. It is r²SCAN's mean of 3.98 eV, plus the 1.04 eV that HSE06 adds in 4 of the cells.\nIn r²SCAN the highest filled state lies 94% on O, with 31% in the two unmelted outer layers. In r²SCAN the lowest empty state lies 52% on Hf, 43% on O, with 72% in the two unmelted outer layers. A state's shares are as our DFT code divides it among the atoms, and another division would give other shares.\nEnergy to take in a cation from BeO (space group 186, relaxed in r²SCAN in VASP) and CaO (space group 225, relaxed in r²SCAN in VASP): +0.13 ± 0.03 eV. It includes what the fast quench leaves in the glass.\nr²SCAN's root mean square force on the melted atoms was 0.16 eV/Å before it relaxed them. The largest force left in a cell has a median of 0.10 eV/Å, and is at most 3.83.", "run_times": ["melt and quench of 2 cells with the learned potential PET-MAD, 64 runs (160 atoms): 3,147 to 11,234 s each on 4 vCPUs (AMD EPYC, Intel Xeon).", "r²SCAN relaxation in our DFT code, 128 runs (160 atoms): 100 to 1,109 s each on 16 vCPUs (AMD EPYC, Intel Xeon).", "HSE06 single point in our DFT code, 4 runs (160 atoms): 388 to 697 s each on 16 vCPUs (AMD EPYC, Intel Xeon)."]}